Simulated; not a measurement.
{"formula": "Ca2Ir3PtGe4", "space_group": "P-4m2", "property": "orbital make-up of the electronic states", "method": {"name": "r²SCAN, with Löwdin's projections of the states", "program": "our DFT code", "known_error": "In our tests on 61 crystals, our DFT code and VASP agreed within 0.05 eV on a centre and 1 point on a share nine times in ten, but another choice of orbitals often changes a share by 10 to 60% of itself, and typically moves a centre by 0.1 eV, or by 0.3 for an early metal's d and 0.7 for a metal's p."}, "notes": ["Our DFT code projects the states on free atoms' orbitals, made orthogonal by Löwdin's method, and our own script averages over energy, so counts and shares are approximate.", "A shell's centre is the mean energy of the middle 80% of its filled states, over all its element's atoms, and its marks are the means around their 10% and 90% points. Its count includes its share of the bonds, so a formally empty shell has one too.", "Energies are from the Fermi level, and states are counted down to −12 eV, or −17 for Ge 4s and Ge 4p. A shell may have gaps between its marks, so its centre is a mean and needn't be a level. Weight in a distant band can pull a mark far out, and the centre too.", "Densities of states are of both spins, and are converged to about 5%, except beside narrow peaks and in dips. Those at the Fermi level are averaged over about 0.1 eV, so beside a steep edge they take in its tail.", "The rest of the states lies in shells that aren't named, such as most elements' outer s, or in no orbital, as between the atoms. Most metals' empty p shells aren't projected on, so their neighbours' counts and shares take in part of that weight.", "The empty d shell of Ca is projected on for the shares, and not for the counts.", "The d shell of Ca is wide enough to take in part of the neighbours' states, so its weight at the Fermi level can be too high.", "These states are calculated without spin–orbit coupling, which would split Ir 5d and Pt 5d."], "values": {"filled_shells": {"Ir 5d": {"electrons_per_atom": 8.2, "centre_eV": -3.09, "lower_mark_eV": -5.5, "upper_mark_eV": -1.3}, "Pt 5d": {"electrons_per_atom": 9.0, "centre_eV": -4.2, "lower_mark_eV": -6.1, "upper_mark_eV": -2.2}, "Ge 4s": {"electrons_per_atom": 1.5, "centre_eV": -9.51, "lower_mark_eV": -11.4, "upper_mark_eV": -3.5}, "Ge 4p": {"electrons_per_atom": 2.9, "centre_eV": -4.16, "lower_mark_eV": -7.0, "upper_mark_eV": -0.8}}, "states_at_the_fermi_level_per_eV_per_atom": 0.54, "mean_states_per_eV_per_atom_in_ranges_from_the_fermi_level": {"−1.5 to 0 eV": 0.41, "−0.3 to 0 eV": 0.47, "0 to 0.3 eV": 0.43, "0 to 1.5 eV": 0.46}, "shares_at_the_fermi_level_percent": {"Ge 4p": 34, "Ir 5d": 34, "Ca 3d": 15, "Pt 5d": 5, "Ge 4s": 3, "the rest": 8}, "states_at_the_fermi_level_per_eV_per_atom_of_its_element": {"Ca 3d": 0.41, "Ir 5d": 0.61, "Pt 5d": 0.27, "Ge 4s": 0.04, "Ge 4p": 0.46}}, "structure": {"cell": {"a": 4.174, "c": 10.369}, "sites": [["Ca", "2g", 0, 0.5, 0.2534], ["Ir", "1a", 0, 0, 0], ["Ir", "2g", 0, 0.5, 0.6289], ["Pt", "1b", 0.5, 0.5, 0], ["Ge", "1c", 0.5, 0.5, 0.5], ["Ge", "1d", 0, 0, 0.5], ["Ge", "2g", 0, 0.5, 0.8645]], "relaxed_in": "r²SCAN", "starting_structure": "a calculated one from the Alexandria database"}, "ground_state": {"method": "r²SCAN", "program": "our DFT code", "energy_above_hull_meV_per_atom": 58, "magnetic_order": "none"}, "notes_on_the_results": {"notes": ["Within 1.5 eV of the Fermi level the density of states, per eV and atom and averaged over about 0.1 eV, is highest (0.54) at the Fermi level. Within 1.5 eV of the Fermi level it is lowest (0.30) at the upper end of that range."]}, "run_times": {"this_property": ["Our DFT code, r²SCAN single point with density of states, 2 runs (10 atoms, 324 k-points, 1,792-point k-mesh for the density of states): 30 to 31 s each on 16 vCPUs (AMD EPYC).", "Of these, the runs added for the analysis of the shells (methods run: r²SCAN) used 8.0 vCPU-minutes.", "Of these, the runs added for the analysis of the Fermi level (methods run: r²SCAN) used 8.3 vCPU-minutes.", "A calculation may also rest on runs that weren't added for it."]}}